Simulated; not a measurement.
{"formula": "AuGe13Si17P", "space_group": "Pm", "property": "plasma frequency and Fermi velocity", "method": {"name": "r²SCAN", "program": "The DFT code and BoltzTraP2 26.3.1", "known_error": "In our tests on 28 metals, its plasma frequencies missed the measured ones by 13% in the median and were mostly too high, most of all in the magnets Fe and FeSn, at 1.7 and 2.6 times the measured."}, "notes": ["BoltzTraP2 interpolated the bands from 613 irreducible k-points. The sums over the Fermi surface are at 300 K, without spin–orbit coupling. The plasma frequency is Drude's, unscreened. All electrons are taken to have one mean free path λ, which isn't calculated. Correlations that make electrons heavier are left out."], "caution": "Some of these results are doubtful; see the notes after them.", "values": {"plasma_frequency_eV": 1.31, "rms_fermi_velocity_1e5_m_per_s": 4.33, "resistivity_times_mean_free_path_1e-16_ohm_m2": 133, "lowest_plasma_frequency_eV": 0.17, "highest_plasma_frequency_eV": 2.15, "resistivity_times_mean_free_path_along_best_axis_1e-16_ohm_m2": 50.7, "resistivity_times_mean_free_path_along_worst_axis_1e-16_ohm_m2": null}, "structure": {"cell": {"a": 5.531, "b": 3.896, "c": 31.379, "beta": 90.97}, "sites": [["Au", "1a", -0.0058, 0, -0.0015], ["Ge", "1a", 0.0336, 0, 0.7513], ["Ge", "1a", -0.0038, 0, 0.2532], ["Ge", "1a", 0.021, 0, 0.5038], ["Ge", "1a", 0.2395, 0, 0.1887], ["Ge", "1a", 0.2884, 0, 0.8157], ["Ge", "1a", 0.2629, 0, 0.4391], ["Ge", "1a", 0.2866, 0, 0.6881], ["Ge", "1b", 0.4698, 0.5, 0.0654], ["Ge", "1b", 0.4917, 0.5, 0.317], ["Ge", "1b", 0.5374, 0.5, 0.9394], ["Ge", "1b", 0.5509, 0.5, 0.8149], ["Ge", "1b", 0.7583, 0.5, 0.5036], ["Ge", "1b", 0.7349, 0.5, 0.2524], ["Si", "1a", -0.0233, 0, 0.1267], ["Si", "1a", -0.0018, 0, 0.3776], ["Si", "1a", 0.0236, 0, 0.6264], ["Si", "1a", 0.0449, 0, 0.8782], ["Si", "1a", 0.2188, 0, 0.066], ["Si", "1a", 0.2409, 0, 0.3169], ["Si", "1a", 0.2742, 0, 0.5665], ["Si", "1b", 0.5176, 0.5, 0.5668], ["Si", "1b", 0.4903, 0.5, 0.1886], ["Si", "1b", 0.5142, 0.5, 0.4397], ["Si", "1b", 0.5388, 0.5, 0.6888], ["Si", "1b", 0.7479, 0.5, 0.0076], ["Si", "1b", 0.7834, 0.5, 0.751], ["Si", "1b", 0.7339, 0.5, 0.128], ["Si", "1b", 0.7796, 0.5, 0.6272], ["Si", "1b", 0.7564, 0.5, 0.3787], ["Si", "1b", 0.8017, 0.5, 0.8785], ["P", "1a", 0.2747, 0, 0.9385]], "relaxed_in": "r²SCAN", "starting_structure": "a calculated one from the Open Quantum Materials Database"}, "ground_state": {"method": "r²SCAN", "program": "dft", "energy_above_hull_meV_per_atom": 44, "magnetic_order": "none"}, "notes_on_the_results": {"notes": ["The plasma frequency is 2.15 eV along b, 0.72 along a and 0.17 along c, with a root mean square of 1.31. On their own k-mesh, these sums have 0.074 states per eV and atom at the Fermi level.", "The resistivity times λ is 50.7 × 10⁻¹⁶ Ω m² along b, 388 along a and 6300 along c, with a harmonic mean of 133. A product of over 999 isn't given as a value, since it is only rough, and the k-mesh's noise can make it far too low.", "A plasma frequency under 0.2 eV may be mostly the k-mesh's noise."]}, "run_times": {"this_property": ["r²SCAN single point with band energies, 7 runs (32 atoms, 60 k-points): from 42 s (bands at 35 k-points) to 4.0 min (bands at 320 k-points) on 16 vCPUs (AMD EPYC), summing to 19 min.", "BoltzTraP2, band interpolation and Boltzmann transport, 4 runs (32 atoms): from 2 s (6 bands, 35 irreducible k-points) to 4 s (8 bands, 613 irreducible k-points) on 4 vCPUs (AMD EPYC), summing to 10 s.", "Together these used 5.1 vCPU-hours."]}}